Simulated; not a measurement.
{"material": "amorphous Sn₃₉Zn₃₆Ga₂₅ oxide", "family": "amorphous oxide semiconductors", "design": {"base": "Zn", "second": "Sn", "second_percent": 39, "third": "Ga", "third_percent": 25, "fourth": null, "fourth_percent": 0}, "nominal_atomic_percent": {"Ga": 9.94, "O": 60.24, "Sn": 15.51, "Zn": 14.31}, "method": "One cell of this glass, which learned potentials quenched from the melt and DFT then relaxed. One cell's values scatter about the glass's. Springs kept the hot anions from pairing. So fast a quench leaves more disorder than a real glass has, and the composition may really crystallise or unmix. VASP then calculated the cells in r²SCAN+rVV10 at one k-point, without spin. A cell counts as relaxed if no force is over 0.15 eV/Å. A learned potential proposes how the ions follow a strain or a field, and directions in which it slides are pinned. That can leave one cell's modulus a fifth too high. The moduli are Voigt's averages, an upper bound. Neighbours are counted within 1.32 times the cation's usual distance to its three nearest anions, and their means are over the cations. The mean bond length averages each kind of bond's median. The formation energy is from the elements' crystals and molecules, whose runs had their own cutoff and k-meshes, with no correction. The electrons' responses are plain r²SCAN's. The spectrum is of independent electrons on a finer mesh, with the empty bands raised by HSE06's shift. Tauc's line is fitted where α is 30,000 to 200,000 per cm, and no gap is given where it ends well below the cells' lowest transitions. The index is at 633 nm, from ε∞ in a finite field, with that spectrum's dispersion.", "check_against_measurements": {"summary": "Against measurements on dense films and bulk glasses of oxides and oxynitrides, this method's mean error, and its root-mean-square error in a change, were: density 1% low and 5% (45 cases); Young's modulus 18% low and 21% (29 cases); index 1% high and 3% (34 cases); dielectric constant κ 3% low and 37% (76 cases); Tauc gap 13% low and 23% (31 cases, and 1 with no value). Over amorphous materials of all sorts, they were 1% high and 2% for 50 bond lengths, and 1% high and 13% for 53 coordination numbers. No formation energy or thermal conductivity was compared.", "properties": {"density": {"bar": "met", "least_change_taken_as_resolved": "12%"}, "Young's modulus": {"bar": "missed, with an error in a change of 21% (23% among films), against a bar of 11% and 64% for predicting no change", "least_change_taken_as_resolved": "26%"}, "refractive index": {"bar": "missed, with an error in a change of 4.1% among films, against a bar of 3.5% and 19% for predicting no change", "least_change_taken_as_resolved": "7%"}, "dielectric constant κ": {"bar": "missed, with an error in a change of 37% (45% among films), against a bar of 15% and 90% for predicting no change", "least_change_taken_as_resolved": "57%"}, "mean bond length": {"bar": "missed, with an error in a change of 2.7% among films, against a bar of 2% and 22% for predicting no change", "least_change_taken_as_resolved": "4%"}, "mean coordination number": {"bar": "missed, with an error in a change of 13% (15% among films), against a bar of 10% and 69% for predicting no change", "least_change_taken_as_resolved": "17%"}}}, "atoms_in_the_cell": {"Ga": 10, "O": 59, "Sn": 15, "Zn": 14}, "density_g_per_cm3": 6.027, "youngs_modulus_gpa": 113.111, "mean_coordination": 5.026, "mean_bond_length_angstrom": 2.0, "formation_energy_ev_per_atom": -1.766, "bulk_modulus_gpa": 107.285, "shear_modulus_gpa": 42.706, "failures": [], "structure_from_the_learned_potential": {"cubic_cell_side_angstrom": 10.622, "positions_angstrom": {"Ga": [[2.784, 9.047, 2.543], [5.198, 6.487, 5.672], [3.501, 5.547, 1.486], [8.097, 2.151, 1.94], [7.997, 9.705, 8.134], [10.437, 9.255, 9.695], [0.968, 3.126, 8.768], [2.397, 5.708, 4.152], [3.648, 3.427, 9.893], [2.338, 8.237, 6.116]], "O": [[1.705, 1.595, 2.241], [3.186, 5.193, 10.337], [7.409, 5.01, 8.507], [4.551, 5.554, 7.242], [9.724, 3.1, 8.889], [2.89, 3.225, 8.159], [4.154, 1.899, 0.287], [1.751, 2.681, 10.438], [9.483, 4.528, 5.802], [6.125, 7.809, 4.759], [5.638, 9.762, 9.927], [2.002, 7.612, 4.341], [3.75, 10.209, 3.636], [4.782, 10.445, 6.605], [2.05, 1.845, 5.414], [7.37, 2.729, 6.686], [4.669, 2.519, 3.512], [0.965, 9.318, 2.475], [8.64, 8.61, 3.189], [3.4, 9.822, 0.964], [6.112, 8.719, 1.843], [6.353, 4.882, 5.501], [1.151, 1.45, 7.917], [3.441, 0.238, 8.78], [5.154, 4.841, 1.782], [1.452, 7.205, 7.292], [4.125, 8.023, 6.422], [0.942, 4.946, 8.245], [3.476, 7.383, 1.792], [6.002, 6.756, 10.333], [6.808, 0.903, 1.267], [9.09, 0.804, 2.94], [7.461, 2.991, 3.514], [0.72, 7.763, 10.162], [9.814, 1.832, 6.036], [7.404, 3.467, 0.646], [8.652, 6.085, 0.049], [9.737, 2.468, 1.058], [9.24, 7.204, 7.976], [4.836, 2.408, 6.61], [2.077, 10.007, 6.444], [8.512, 9.02, 9.966], [10.248, 9.785, 4.983], [10.418, 3.712, 3.491], [0.612, 0.033, 0.013], [0.245, 4.767, 0.461], [5.441, 3.433, 9.288], [7.897, 10.353, 6.289], [3.638, 7.947, 9.344], [6.418, 0.331, 4.352], [6.68, 8.354, 7.907], [7.156, 0.797, 8.475], [4.217, 5.635, 4.272], [7.496, 5.635, 3.141], [2.226, 4.745, 2.559], [9.881, 6.937, 5.157], [9.879, 10.044, 8.067], [1.57, 4.943, 5.586], [10.451, 6.509, 2.651]], "Sn": [[6.321, 1.046, 6.363], [8.321, 10.207, 4.312], [4.718, 9.128, 8.166], [10.607, 8.185, 3.756], [0.859, 3.366, 1.736], [9.298, 5.381, 3.911], [2.532, 0.707, 10.609], [9.053, 4.116, 10.431], [5.787, 4.24, 3.607], [5.958, 4.105, 7.41], [10.425, 6.035, 6.926], [3.099, 1.379, 7.122], [0.296, 0.249, 6.531], [7.637, 6.923, 9.124], [4.755, 8.263, 0.42]], "Zn": [[6.951, 7.477, 3.031], [2.088, 6.714, 9.25], [5.452, 0.958, 2.688], [7.302, 9.711, 0.684], [5.876, 1.319, 10.076], [8.489, 2.929, 5.105], [0.619, 3.206, 5.277], [0.085, 0.408, 1.919], [2.991, 1.528, 3.747], [10.411, 6.658, 0.735], [8.704, 1.941, 7.889], [6.101, 4.804, 0.061], [2.737, 4.961, 7.173], [4.993, 9.322, 4.815]]}}, "structure_relaxed_by_dft": {"cubic_cell_side_angstrom": 10.612, "positions_angstrom": {"Ga": [[2.77, 9.025, 2.561], [5.213, 6.489, 5.673], [3.503, 5.536, 1.475], [8.073, 2.141, 1.937], [7.994, 9.682, 8.117], [10.432, 9.238, 9.686], [0.97, 3.128, 8.756], [2.395, 5.713, 4.132], [3.642, 3.415, 9.885], [2.341, 8.239, 6.105]], "O": [[1.704, 1.583, 2.235], [3.19, 5.192, 10.309], [7.389, 5.007, 8.522], [4.559, 5.548, 7.248], [9.713, 3.115, 8.878], [2.892, 3.218, 8.14], [4.154, 1.892, 0.309], [1.754, 2.682, 10.429], [9.476, 4.522, 5.807], [6.144, 7.817, 4.756], [5.631, 9.752, 9.916], [2.013, 7.626, 4.318], [3.761, 10.217, 3.622], [4.78, 10.433, 6.61], [2.056, 1.872, 5.412], [7.37, 2.724, 6.674], [4.666, 2.507, 3.489], [0.949, 9.31, 2.471], [8.63, 8.595, 3.168], [3.391, 9.81, 0.977], [6.094, 8.727, 1.853], [6.36, 4.878, 5.494], [1.144, 1.445, 7.908], [3.424, 0.235, 8.774], [5.155, 4.822, 1.774], [1.428, 7.235, 7.288], [4.128, 8.009, 6.418], [0.954, 4.961, 8.242], [3.473, 7.371, 1.807], [5.984, 6.755, 10.337], [6.792, 0.893, 1.262], [9.071, 0.806, 2.952], [7.452, 2.996, 3.507], [0.733, 7.748, 10.166], [9.809, 1.831, 6.032], [7.389, 3.438, 0.617], [8.644, 6.086, 0.067], [9.728, 2.466, 1.064], [9.221, 7.197, 7.979], [4.831, 2.404, 6.595], [2.087, 10.019, 6.414], [8.506, 8.996, 9.958], [10.229, 9.775, 4.979], [10.411, 3.714, 3.488], [0.61, 0.032, 0.014], [0.249, 4.767, 0.464], [5.441, 3.393, 9.262], [7.89, 10.332, 6.279], [3.624, 7.938, 9.338], [6.403, 0.338, 4.349], [6.666, 8.327, 7.899], [7.148, 0.792, 8.461], [4.221, 5.629, 4.275], [7.487, 5.622, 3.127], [2.231, 4.724, 2.552], [9.86, 6.939, 5.162], [9.881, 10.019, 8.05], [1.567, 4.967, 5.583], [10.451, 6.492, 2.667]], "Sn": [[6.319, 1.043, 6.358], [8.296, 10.182, 4.302], [4.717, 9.114, 8.165], [10.591, 8.179, 3.757], [0.862, 3.357, 1.734], [9.28, 5.377, 3.92], [2.531, 0.704, 10.606], [9.046, 4.12, 10.428], [5.773, 4.225, 3.602], [5.961, 4.092, 7.395], [10.414, 6.041, 6.926], [3.098, 1.374, 7.112], [0.294, 0.247, 6.52], [7.623, 6.921, 9.135], [4.74, 8.264, 0.427]], "Zn": [[6.937, 7.46, 3.008], [2.081, 6.693, 9.231], [5.393, 0.891, 2.661], [7.292, 9.706, 0.673], [5.9, 1.376, 10.07], [8.492, 2.908, 5.085], [0.618, 3.219, 5.275], [0.066, 0.406, 1.919], [2.981, 1.554, 3.745], [10.406, 6.659, 0.754], [8.711, 1.939, 7.877], [6.094, 4.795, 0.048], [2.751, 4.946, 7.151], [4.994, 9.323, 4.808]]}}, "run_times": ["melt and quench on the learned potential PET-MAD-S 1.6 (with VASP's single points, to correct its pressure), 5 runs (98 to 103 atoms): 2,293 to 3,736 s each on 16 vCPUs (AMD EPYC, Intel Xeon).", "r²SCAN+rVV10 relaxation in VASP, 6 runs (98 to 103 atoms): 740 to 1,159 s each on 16 vCPUs (AMD EPYC, Intel Xeon).", "r²SCAN response to a field in VASP, 4 runs (98 to 103 atoms): 1,585 to 3,627 s each on 16 vCPUs (AMD EPYC, Intel Xeon).", "r²SCAN+rVV10 force constants in VASP, 4 runs (98 to 103 atoms): 1,291 to 2,538 s each on 16 vCPUs (AMD EPYC).", "r²SCAN+rVV10 elastic constants in VASP, 6 runs (98 to 103 atoms): 2,667 to 3,435 s each on 16 vCPUs (AMD EPYC, Intel Xeon).", "HSE06 levels in VASP, 4 runs (98 to 103 atoms): 224 to 567 s each on 16 vCPUs (AMD EPYC, Intel Xeon).", "r²SCAN optical spectrum in VASP, 4 runs (98 to 103 atoms): 1,122 to 3,028 s each on 16 vCPUs (AMD EPYC, Intel Xeon).", "melt and quench on the learned potential PET-MAD-S 1.6 (101 atoms): 9,873 s on 4 vCPUs (AMD EPYC)."]}